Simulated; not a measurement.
{"formula": "Ag4AuIn", "space_group": "Cmmm", "property": "plasma frequency and Fermi velocity", "method": {"name": "r²SCAN", "program": "The DFT code and BoltzTraP2 26.3.1", "known_error": "In our tests on 28 metals, its plasma frequencies missed the measured ones by 13% in the median and were mostly too high, most of all in the magnets Fe and FeSn, at 1.7 and 2.6 times the measured."}, "notes": ["BoltzTraP2 interpolated the bands from 2203 irreducible k-points. The sums over the Fermi surface are at 300 K, without spin–orbit coupling. The plasma frequency is Drude's, unscreened. All electrons are taken to have one mean free path λ, which isn't calculated. Correlations that make electrons heavier are left out."], "structure": {"cell": {"a": 4.11, "b": 12.815, "c": 4.107}, "sites": [["Ag", "4i", 0, 0.3296, 0], ["Ag", "4j", 0, 0.1687, 0.5], ["Au", "2a", 0, 0, 0], ["In", "2c", 0.5, 0, 0.5]], "relaxed_in": "r²SCAN", "starting_structure": "a calculated one from the Alexandria database"}, "values": {"plasma_frequency_eV": 7.95, "rms_fermi_velocity_1e5_m_per_s": 12.8, "resistivity_times_mean_free_path_1e-16_ohm_m2": 10.3, "lowest_plasma_frequency_eV": 7.45, "highest_plasma_frequency_eV": 8.33, "resistivity_times_mean_free_path_along_best_axis_1e-16_ohm_m2": 9.36, "resistivity_times_mean_free_path_along_worst_axis_1e-16_ohm_m2": 11.9}, "ground_state": {"method": "r²SCAN", "program": "dft", "energy_above_hull_meV_per_atom": 16, "magnetic_order": "none"}, "notes_on_the_results": {"notes": ["The plasma frequency is 8.33 eV along a, 8.06 along c and 7.45 along b, with a root mean square of 7.95. On their own k-mesh, these sums have 0.27 states per eV and atom at the Fermi level.", "The resistivity times λ is 9.36 × 10⁻¹⁶ Ω m² along a, 9.99 along c and 11.9 along b, with a harmonic mean of 10.3."]}, "run_times": {"this_property": ["r²SCAN single point with band energies (6 atoms, 400 k-points, bands at 132 k-points): 28 s on 4 vCPUs (Intel Xeon).", "r²SCAN single point with band energies, 7 runs (6 atoms, 400 k-points): from 8 s (bands at 320 k-points) to 16 s (bands at 1,102 k-points) on 16 vCPUs, summing to 76 s.", "BoltzTraP2, band interpolation and Boltzmann transport, 4 runs (6 atoms, 4 bands): from 7 s (318 irreducible k-points) to 37 s (2,203 irreducible k-points) on 4 vCPUs (AMD EPYC), summing to 63 s.", "Together these used 26 vCPU-minutes."]}}